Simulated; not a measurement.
{"formula": "MgCd4Se5", "space_group": "I-4", "property": "Seebeck coefficient against doping and temperature", "of": {"carriers": "electrons"}, "method": {"name": "Boltzmann equation at a constant relaxation time, on r²SCAN's bands with spin–orbit coupling and without rVV10", "program": "The DFT code and BoltzTraP2 26.3.1", "known_error": "In our only tests with gaps over 1 eV in r²SCAN, on three oxides and TiCoSb, whose gaps reach 2.2 eV, it fell short of all 14 measured coefficients, typically by a third."}, "notes": ["BoltzTraP2 interpolated the bands from 156 k-points that symmetry leaves distinct, and misses further points near the edges by about 1 meV.", "Each mass is that of one parabolic band with as many electrons and the same conductivity or Seebeck coefficient.", "The values without an axis are for grains of all orientations side by side.", "While one sign of carrier conducts, the coefficient depends on how the relaxation time changes with energy, and not on its length. The second set of values has scattering in proportion to the density of states, which in doped crystals missed measurements by more, nearly always falling short, and sometimes had the wrong sign.", "The highest power factor is sought among the dopings of 10¹⁷ to 10²¹ per cm³ that give the coefficient the carriers' own sign, and leave the Fermi level within 0.5 eV of the gap.", "Doping only moves the Fermi level in the static crystal's bands, which is crude at 10²¹ per cm³. Phonon drag and polarons are left out, and whether the crystal can be so doped or so heated isn't calculated.", "The remaining notes are on the crystal's structure and ground state.", "The gap in r²SCAN+rVV10 is typically 20 to 30% too narrow, by our tests."], "caution": "Some of these results are doubtful; see the notes after them.", "values": {"net_doping_per_cm3": [1e+18, 1e+19, 1e+20, 1e+21], "seebeck_coefficient_microvolt_per_K": {"300 K": [-239, -85, -24, null], "600 K": [-330, -151, -47, null], "900 K": [-386, -200, -70, null]}, "seebeck_coefficient_with_scattering_by_density_of_states_microvolt_per_K": {"300 K": [-189, -51, -6, null], "600 K": [-273, -101, -14, null], "900 K": [-325, -141, -24, null]}, "seebeck_coefficient_by_axis_microvolt_per_K": {"a": {"300 K": [-239, -85, -24, null], "600 K": [-330, -151, -47, null], "900 K": [-386, -200, -70, null]}, "c": {"300 K": [-239, -86, -24, null], "600 K": [-330, -151, -47, null], "900 K": [-386, -200, -70, null]}}, "conductivity_over_relaxation_time_1e18_per_ohm_m_s": {"300 K": [0.2, 1.8, 13, null], "600 K": [0.18, 1.7, 13, null], "900 K": [0.17, 1.6, 12, null]}, "conductivity_over_relaxation_time_by_axis_1e18_per_ohm_m_s": {"a": {"300 K": [0.2, 1.8, 13, null], "600 K": [0.18, 1.7, 13, null], "900 K": [0.17, 1.6, 12, null]}, "c": {"300 K": [0.2, 1.8, 13, null], "600 K": [0.18, 1.7, 13, null], "900 K": [0.17, 1.6, 12, null]}}, "undoped_seebeck_coefficient_microvolt_per_K": {"900 K": -572}, "undoped_seebeck_coefficient_with_scattering_by_density_of_states_microvolt_per_K": {"900 K": -765}, "undoped_seebeck_coefficient_by_axis_microvolt_per_K": {"a": {"900 K": -574}, "c": {"900 K": -569}}, "undoped_conductivity_over_relaxation_time_1e18_per_ohm_m_s": {"900 K": 0.0011}, "undoped_conductivity_over_relaxation_time_by_axis_1e18_per_ohm_m_s": {"a": {"900 K": 0.0011}, "c": {"900 K": 0.0011}}, "undoped_carriers_of_each_sign_per_cm3": {"900 K": 5400000000000000.0}, "fermi_level_above_the_conduction_band_bottom_eV": {"300 K": [0.0, 0.11, 0.45, null], "600 K": [-0.06, 0.09, 0.44, null], "900 K": [-0.15, 0.06, 0.43, null]}, "conductivity_mass_in_electron_masses": {"300 K": [0.14, 0.16, 0.22, null], "600 K": [0.15, 0.16, 0.22, null], "900 K": [0.17, 0.17, 0.23, null]}, "seebeck_mass_in_electron_masses": {"300 K": [0.13, 0.14, 0.17, null], "600 K": [0.14, 0.14, 0.17, null], "900 K": [0.14, 0.15, 0.17, null]}, "highest_power_factor_over_relaxation_time_1e10_W_per_m_K2_s": {"300 K": 1.4, "600 K": 4.0, "900 K": 7.1}, "doping_at_that_power_factor_per_cm3": {"300 K": 4e+18, "600 K": 1e+19, "900 K": 3e+19}, "seebeck_coefficient_at_that_power_factor_microvolt_per_K": {"300 K": -133, "600 K": -136, "900 K": -134}, "gap_of_these_bands_eV": 1.39}, "structure": {"cell": {"a": 9.589, "c": 6.065}, "sites": [["Mg", "2a", 0, 0, 0], ["Cd", "8g", 0.1003, 0.2984, 0.5008], ["Se", "2c", 0, 0.5, 0.25], ["Se", "8g", 0.0973, 0.8044, 0.757]], "relaxed_in": "r²SCAN+rVV10", "starting_structure": "a calculated one, made by putting other elements into a structure from the Materials Project or the Crystallography Open Database and relaxing it with the learned potential PET-OMat"}, "ground_state": {"method": "r²SCAN+rVV10", "program": "dft", "energy_above_hull_meV_per_atom": 6, "magnetic_order": "none"}, "notes_on_the_results": {"notes": ["The bands have a gap of 1.39 eV, against a gap of 1.51 eV without spin–orbit coupling.", "Within 0.3 eV of their bottom, the conduction bands have minima at Γ (one valley).", "The undoped values hang on the gap, and the coefficient above all on the assumption that electrons and holes have the same relaxation time. At 900 K they hold only for a perfect crystal, since a real one's defects can outnumber so few carriers. At 900 K the coefficient can be tens of μV/K off, since the sums count no state over 18 kT from the Fermi level. At 300 and 600 K the gap is too wide for the sums to give them.", "A null Seebeck coefficient at one doping is where the Fermi level would lie over 0.5 eV beyond the gap, which wasn't calculated."]}, "run_times": {"this_property": ["r²SCAN single point, 2 runs (10 atoms): 7 s (32 k-points) and 14 s (160 k-points) on 4 vCPUs (AMD EPYC).", "r²SCAN single point with band energies, 2 runs (10 atoms, 32 k-points): 7 s (bands at 3 k-points) and 23 s (bands at 45 k-points) on 4 vCPUs (AMD EPYC).", "r²SCAN+SOC single point with band energies, 4 runs (10 atoms, 32 k-points): from 12 s (bands at 28 k-points) to 51 s (bands at 75 k-points) on 16 vCPUs (AMD EPYC), summing to 2.0 min.", "BoltzTraP2, band interpolation and Boltzmann transport (10 atoms, 14 bands, 156 irreducible k-points): 12 s on 4 vCPUs (AMD EPYC).", "BoltzTraP2, band interpolation and search for valleys (10 atoms, 14 bands, 156 irreducible k-points): 8 s on 4 vCPUs (AMD EPYC).", "Together these used 36 vCPU-minutes."]}}